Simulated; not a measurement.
{"formula": "RuSe2", "space_group": "Pa-3", "property": "relaxed structure and ground state", "method": {"name": "PBE0", "program": "dft", "in_general": "The crystal is relaxed with density functional theory in a plane-wave PAW code, using PBE0, a hybrid functional with a quarter of exact exchange, with spin. DFT starts from a learned potential's guess (PET-MAD or PET-OMat) where that lies near the starting structure, and from the starting structure too where the guess goes far. A few collinear magnetic orders are tried wherever a moment survives, and the relaxation keeps the starting symmetry unless such an order lowers it. All this is at 0 K, for perfectly ordered crystals, without zero-point energy, spin–orbit coupling, a Hubbard U or long-range dispersion forces. Here r²SCAN relaxes each crystal first and searches its magnetic orders. PBE0 then relaxes it again on a coarser k-mesh, and its energy is corrected to the usual mesh by the change that r²SCAN shows between the two. In HSE06, where we tested it, that leaves an error of about 2 meV per atom in an insulator, and up to 20 in a metal. Where both functionals give a crystal no moments and a gap of over 0.15 eV, and r²SCAN shows that the coarser mesh displaces its structure, that is corrected in the same way."}, "values": {"volume_Å3_per_atom": 17.42, "density_g_per_cm3": 8.23, "formation_energy_eV_per_atom": -0.684, "band_gap_eV": 2.18, "least_direct_gap_eV": 2.37, "magnetic_order": "none"}, "structure": {"cell": {"a": 5.935}, "sites": [["Ru", "4a", 0, 0, 0], ["Se", "8c", 0.3824, 0.3824, 0.3824]], "relaxed_in": "PBE0", "starting_structure": "a measured one from the Crystallography Open Database", "before_relaxation": {"space_group": "Pa-3", "cell": {"a": 5.934}, "sites": [["Ru", "4a", 0, 0, 0], ["Se", "8c", 0.3807, 0.3807, 0.3807]]}}, "measured": ["Measured at an unlisted temperature: a = 5.934 Å (Lutz et al., Acta Crystallographica C, 1990; COD 9014395). The relaxed volume is 0.1% larger. In the measured cell, the relaxed fractional coordinates put every atom within 0.02 Å of its measured place."], "notes_on_the_results": {"notes": ["Relaxed RuSe₂: space group Pa-3, 12 atoms in the primitive cell, 17.42 Å³ per atom, 8.23 g/cm³", "Neighbours: Ru has 6 Se at 2.47 Å [RuSe₆ octahedron, angles 85 to 95°]. Se has 1 Se at 2.42 Å and 3 Ru at 2.47 Å.", "Formation energy: −0.684 eV per atom, from hcp Ru (space group P6_3/mmc) and trigonal Se (space group P3_121).", "Magnetism: no moments. No lower state with moments came from a search in r²SCAN, or from a start with high spins in PBE0.", "r²SCAN had relaxed the crystal to 17.74 Å³ per atom.", "Band gap (PBE0): 2.18 eV, indirect, from a point near k = (0.4, 0, 0) to Γ. The least direct gap is 2.37 eV, at Γ. On this structure r²SCAN's gap is 0.71 eV, and its least direct gap is 1.06 eV. Here k is in the reciprocal axes of the conventional cell."]}, "run_times": {"this_calculation": ["r²SCAN single point, 5 runs (12 atoms): from 6 s to 11 s (both of those: 256 k-points) on 4 vCPUs, summing to 42 s.", "r²SCAN relaxation (12 atoms, 5×5×5 k-mesh, 5 steps): 10 s on 4 vCPUs (Intel Xeon).", "PBE0 single point, 3 runs (12 atoms): from 17 s (54 k-points) to 2.1 min (5×5×5 k-mesh) on 16 vCPUs, summing to 3.0 min.", "PBE0 single point, 2 runs (12 atoms, 54 k-points): 34 s and 82 s (spin-polarised) on 16 vCPUs.", "PBEsol+U single point (12 atoms, 3×3×3 k-mesh, spin-polarised): 4 s on 4 vCPUs (Intel Xeon).", "PBE0 relaxation (12 atoms, 54 k-points, 5 steps): 2.0 min on 16 vCPUs (Intel Xeon).", "r²SCAN single point with band energies, 2 runs (12 atoms, 108 k-points): 8 s (bands at 15 k-points) and 14 s (bands at 65 k-points) on 4 vCPUs (Intel Xeon).", "PBE0 single point with band energies (12 atoms, 5×5×5 k-mesh, bands at 1 k-point): 3.3 min on 16 vCPUs (Intel Xeon).", "Together these used 2.8 vCPU-hours."]}}